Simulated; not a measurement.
{"formula": "Mo2CrIr5", "space_group": "Amm2", "property": "plasma frequency and Fermi velocity", "method": {"name": "r²SCAN", "program": "The DFT code and BoltzTraP2 26.3.1", "known_error": "In our tests on 28 metals, its plasma frequencies missed the measured ones by 13% in the median and were mostly too high, most of all in the magnets Fe and FeSn, at 1.7 and 2.6 times the measured."}, "notes": ["BoltzTraP2 interpolated the bands from 1099 irreducible k-points. The sums over the Fermi surface are at 300 K, without spin–orbit coupling. The plasma frequency is Drude's, unscreened. All electrons are taken to have one mean free path λ, which isn't calculated. Correlations that make electrons heavier are left out.", "These are the figures of the magnetic order that is given, and can change much with that order.", "The remaining notes are on the crystal's structure and ground state.", "r²SCAN puts the magnetic metals Cr, Fe and Co too low in energy beside many of their compounds, so one that has been made can seem unstable, most of all where that element is among its competing phases.", "r²SCAN can give a metal moments that are too large, or that the real one lacks, and can choose the wrong order."], "values": {"plasma_frequency_eV": 3.66, "rms_fermi_velocity_1e5_m_per_s": 3.38, "resistivity_times_mean_free_path_1e-16_ohm_m2": 14.4, "lowest_plasma_frequency_eV": 2.52, "highest_plasma_frequency_eV": 4.11, "resistivity_times_mean_free_path_along_best_axis_1e-16_ohm_m2": 11.4, "resistivity_times_mean_free_path_along_worst_axis_1e-16_ohm_m2": 25.9}, "structure": {"cell": {"a": 4.372, "b": 5.466, "c": 9.54}, "sites": [["Mo", "2a", 0, 0, 0], ["Mo", "2a", 0, 0, 0.4991], ["Cr", "2b", 0.5, 0, 0.1713], ["Ir", "2b", 0.5, 0, 0.6649], ["Ir", "4d", 0, 0.2487, 0.2427], ["Ir", "4e", 0.5, 0.2504, 0.9132]], "relaxed_in": "r²SCAN", "starting_structure": "a calculated one, made by putting other elements into a structure from the Materials Project or the Crystallography Open Database and relaxing it with the learned potential PET-OMat"}, "ground_state": {"method": "r²SCAN", "program": "dft", "energy_above_hull_meV_per_atom": 47, "magnetic_order": "antiferromagnetic"}, "notes_on_the_results": {"notes": ["The plasma frequency is 4.11 eV along b, 4.10 along c and 2.52 along a, with a root mean square of 3.66. On their own k-mesh, these sums have 0.64 states per eV and atom at the Fermi level.", "The resistivity times λ is 11.4 × 10⁻¹⁶ Ω m² along b, 12.0 along c and 25.9 along a, with a harmonic mean of 14.4."]}, "run_times": {"this_property": ["r²SCAN single point with band energies, 10 runs (16 atoms, 480 k-points, spin-polarised): from 60 s (bands at 75 k-points) to 2.3 min (bands at 320 k-points) on 16 vCPUs (AMD EPYC), summing to 18 min.", "BoltzTraP2, band interpolation and Boltzmann transport, 4 runs (16 atoms): from 9 s (26 bands, 75 irreducible k-points) to 14 s (28 bands, 434 irreducible k-points) on 4 vCPUs (AMD EPYC), summing to 46 s.", "Together these used 5.0 vCPU-hours."]}}